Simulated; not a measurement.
{"formula": "TaNbO2N2", "space_group": "C2/m", "property": "elastic stiffness", "method": {"name": "r²SCAN, from the stresses under strains of about 1% with the atoms relaxed, at 0 K", "program": "dft", "known_error": "In our tests of r²SCAN on semiconductors and insulators without moments, the bulk modulus was typically 6% from the measured one (167 crystals), and the shear modulus 4%, mostly too high (57)."}, "notes": ["The constants are the independent ones, in Voigt's notation, with x along a and y in the plane of a and b.", "The first three moduli are a polycrystal's, as Hill's means of Reuss's and Voigt's bounds, and they give the sound speeds and the Debye temperature. The hydrostatic bulk modulus is a single crystal's, in the limit of zero pressure. The minimum conductivity is Cahill's estimate of what vibrations alone would carry in the same solid fully disordered, at high temperature, and isn't the crystal's.", "An elastically stable crystal can still have unstable vibrations.", "The values leave out spin–orbit coupling.", "The remaining notes are on the crystal's structure and ground state.", "The gap in r²SCAN is typically 20 to 30% too narrow, by our tests."], "values": {"bulk_modulus_GPa": 220, "shear_modulus_GPa": 75.8, "young_modulus_GPa": 204, "poisson_ratio": 0.35, "elastically_stable": true, "elastic_constants_GPa": {"C11": 335, "C12": 164, "C13": 145, "C22": 399, "C23": 108, "C33": 422, "C44": 53.3, "C55": 52.0, "C66": 60.5, "C15": -2.3, "C25": -6.7, "C35": -16.1, "C46": -4.2}, "density_g_per_cm3": 6.84, "hydrostatic_bulk_modulus_GPa": 220, "bulk_modulus_bounds_GPa": [220, 221], "shear_modulus_bounds_GPa": [69.2, 82.5], "universal_anisotropy_index": 0.97, "bulk_over_shear_modulus": 2.91, "young_moduli_along_x_y_z_GPa": [241, 315, 351], "linear_compressibilities_along_x_y_z_per_TPa": [1.66, 1.44, 1.46], "longitudinal_sound_speed_km_per_s": 6.85, "transverse_sound_speed_km_per_s": 3.33, "mean_sound_speed_km_per_s": 3.74, "debye_temperature_K": 468, "minimum_lattice_thermal_conductivity_W_per_m_K": 1.3}, "structure": {"cell": {"a": 13.086, "b": 3.855, "c": 6.746, "beta": 107.77}, "sites": [["Ta", "4i", 0.1046, 0, 0.211], ["Nb", "4i", 0.1857, 0, 0.8065], ["O", "4i", 0.1411, 0, 0.5068], ["O", "4i", 0.3681, 0, 0.7905], ["N", "4i", 0.0539, 0, 0.8625], ["N", "4i", 0.2575, 0, 0.148]], "relaxed_in": "r²SCAN", "starting_structure": "a calculated one, made by putting other elements into a structure from the Materials Project or the Crystallography Open Database and relaxing it with the learned potential PET-OMat"}, "ground_state": {"method": "r²SCAN", "program": "dft", "energy_above_hull_meV_per_atom": 41, "magnetic_order": "none"}, "run_times": {"this_property": ["r²SCAN relaxation in a fixed cell for the elastic constants, 5 runs (12 atoms, 135 k-points): from 13 s (3 steps) to 58 s (8 steps) on 4 vCPUs, summing to 2.9 min.", "r²SCAN relaxation in a fixed cell for the elastic constants, 4 runs (12 atoms, 135 k-points): from 8 s to 21 s (both of those: 8 steps) on 16 vCPUs (AMD EPYC), summing to 60 s.", "Together these used 28 vCPU-minutes."]}}